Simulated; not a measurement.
{"formula": "Ca4Mg[B4O6(OH)6](CO3)2", "space_group": "C2/m", "property": "refractive index and optical absorption", "method": {"name": "r²SCAN+rVV10 by independent particles, moved to HSE06's gap, without excitons, local fields, phonons or spin–orbit coupling", "program": "dft", "known_error": "In our tests on 54 crystals with direct gaps over 1.2 eV, it missed the refractive index measured below the gap by 3% on average, while Abbe numbers were about a quarter too high, and absorption near the edge was often only half the measured."}, "notes": ["The onsets share the error of HSE06's gap. In our tests on 19 crystals other than halides to which it gave over 6 eV, HSE06 missed the measured gap, mostly an edge of absorption, by 0.65 eV on average, and was usually too narrow.", "The remaining notes are on the crystal's structure and ground state.", "The gap in r²SCAN+rVV10 is typically 20 to 30% too narrow, by our tests."], "values": {"refractive_index_at_long_wavelengths": 1.64, "electronic_permittivity": 2.68, "refractive_index_at_589_nm": 1.65, "refractive_index_at_589_nm_by_polarisation": {"at 46° from a": 1.6, "at 35° from c": 1.67, "along b": 1.68}, "birefringence_at_long_wavelengths": 0.068, "birefringence_at_589_nm": 0.072, "abbe_number": 75, "onset_of_direct_absorption_at_1_per_μm_eV": 7.16, "onset_above_band_gap_eV": 0.42, "onset_of_direct_absorption_at_10_per_μm_eV": 7.97, "direct_absorption_at_589_nm_per_μm": 0, "efficiency_of_an_ideal_solar_cell_0.5_μm_thick_by_direct_absorption_percent": 0.0}, "structure": {"cell": {"a": 17.286, "b": 8.53, "c": 4.447, "beta": 101.37}, "sites": [["Ca", "8j", 0.1569, 0.2332, 0.1442], ["Mg", "2a", 0, 0, 0], ["H", "4i", 0.2181, 0, 0.6795], ["H", "8j", 0.0073, 0.3968, 0.2105], ["B", "4h", 0, 0.2288, 0.5], ["B", "4i", 0.099, 0, 0.6141], ["C", "4i", 0.3101, 0, 0.2546], ["O", "4i", 0.1025, 0, 0.303], ["O", "4i", 0.1803, 0, 0.8139], ["O", "4i", 0.3532, 0, 0.0503], ["O", "8j", 0.0455, 0.3271, 0.3255], ["O", "8j", 0.0569, 0.138, 0.7189], ["O", "8j", 0.2128, 0.3679, 0.6491]], "relaxed_in": "r²SCAN+rVV10", "starting_structure": "a measured one from the Crystallography Open Database"}, "ground_state": {"method": "r²SCAN+rVV10", "program": "dft", "energy_above_hull_meV_per_atom": 32, "magnetic_order": "none"}, "notes_on_the_results": {"notes": ["Every transition is moved up by 1.33 eV, which makes the least direct gap 6.93 eV, as in HSE06. The band gap in HSE06 is 6.74 eV, and without phonons nothing is absorbed between the two.", "The transition across r²SCAN+rVV10's least direct gap, at Γ, is weak: its Kane energy 2|p|²/m is 0.04 eV, as a mean over polarisations. The first transition at that point whose mean Kane energy is 1 eV or more lies 0.23 eV higher.", "Some polarisation reaches 1 per μm at 7.12 eV, and at 7.34 eV all of them do, a spread of 0.21 eV. The first polarisation lies along b and the last at 28° from a, 90° apart.", "Up to 14 eV, the mean ε₂, smoothed, has peaks of 2.7 at 9.3 eV and 2.7 at 10.5 eV."]}, "run_times": {"this_property": ["HSE06 single point with band energies (35 atoms, 30 k-points, bands at 4 k-points): 41 s on 16 vCPUs (AMD EPYC).", "r²SCAN+rVV10 single point with independent-particle optics, 2 runs (35 atoms, 60 k-points): 19 s (1 k-point for the optics, 80 empty bands) and 3.3 min (106 empty bands) on 16 vCPUs (AMD EPYC).", "Together these used 68 vCPU-minutes."]}}